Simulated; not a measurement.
{"formula": "Mo2Si", "space_group": "I4/mcm", "property": "Bader charges", "method": {"name": "r²SCAN, with Bader's analysis of the density", "program": "our DFT code", "known_error": "In our tests on over 100 crystals, our DFT code's and VASP's mean charges of an element differed by 0.01 e in the median, and by about 0.3 e at most, in perchlorates, where our DFT code's match a calculation with all the electrons."}, "notes": ["A Bader charge is not an oxidation state: in a salt it's usually smaller, and in an alloy it also counts how the atoms share the space.", "Our own script averages the atoms' charges, and gives any maximum of the density on a bond between two like atoms of a non-metal or metalloid to those atoms.", "Electrons between the atoms, as in an electride, count as an atom's unless the density has a maximum there."], "structure": {"cell": {"a": 5.93, "c": 4.922}, "sites": [["Mo", "8h", 0.1578, 0.6578, 0], ["Si", "4a", 0, 0, 0.25]], "relaxed_in": "r²SCAN", "starting_structure": "a calculated one from the Alexandria database"}, "values": {"mean_charges_e": {"Mo": 0.34, "Si": -0.68}, "mean_basin_volumes_Å3": {"Mo": 15.0, "Si": 13.2}}, "ground_state": {"method": "r²SCAN", "program": "our DFT code", "energy_above_hull_meV_per_atom": 61, "magnetic_order": "none"}, "run_times": {"this_property": ["Our DFT code, r²SCAN single point with Bader charges (6 atoms, 10×10×10 k-mesh): 17 s on 4 vCPUs (AMD EPYC)."]}}